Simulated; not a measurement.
{"material": "amorphous CaZrO₃ on Ge", "family": "amorphous insulators on silicon, germanium and other cubic channels", "design": {"channel": "Ge", "host": "Ca", "guest": "Zr", "share": 0.5, "nitrogen": 0}, "what": "one periodic stack of amorphous CaZrO₃ and Ge(001), with two interfaces", "formula": "Ca25Zr25Ge88O91", "method": "A stack is periodic, with two abrupt interfaces on Ge(001), and has no native oxide, interlayer, hydrogen or fixed charge. The insulator has just enough extra anions to take the electrons of the faces' cut bonds. The insulator was melted and quenched between the faces by the learned potential PET-MAD, with every mass set to 25 u, under restraints that keep the channel whole, its back bonds free of anions, the anions apart and the film unpolarised. Then r²SCAN relaxed it for up to about eight steps at one k-point, with the channel's inner planes held, and lined up the two sides by the potentials at their atoms. The insulator's edges are medians over 6 cells of the glass alone, which PET-MAD quenched and r²SCAN relaxed. They are from PBE0 with 1/ε∞ of exact exchange, in one snapshot of PET-MAD's zero-point and 300 K vibrations. The channel's edges are HSE06's at r²SCAN's lattice, with the valence edge raised as spin–orbit coupling raises r²SCAN's. The code is our DFT code, but for the channel's lattice and spin–orbit shift and the glass's ε∞, which are VASP's.", "check_against_measurements": {"summary": "This method failed its check, against internal photoemission from one group on 12 channels and photoemission from seven groups on silicon. Between channels, a change in the insulator's conduction edge over the channel's valence edge was 0.68 eV off (root mean square), where 0.5 was allowed and predicting no change gives 0.70. A change of insulator was 0.69 eV off for electrons, against 0.64, and 0.87 for holes, against 0.92. Without silica, both were about twice as far off as predicting no change. Against internal photoemission, the conduction edges of insulators other than silica lay 0.5 eV too low on silicon, on average, and 0.5 eV too high on germanium. Barriers for holes were 0.7 eV too high on average, and Al₂O₃'s and HfO₂'s on silicon 0.9 to 2.3 eV too high. Nine of the alloy channels weren't compared, SiGe among them. The channel's gap, which the barrier for electrons subtracts, is unchecked, as are the density, the permittivity and the bonds.", "properties": {}}, "caveats": ["The potential feels no long-range field, and it sets where the ions near the interface end up, and so the interface's dipole. Melting eight pairs again in r²SCAN moved their mean barriers by up to 0.7 eV, and the standard errors leave that out.", "A stack has a gap if r²SCAN gives it over 0.3 eV at its one k-point. The others are averaged in, and the mean is unsound if they are the majority.", "By our own rule, a cell is partly crystallised if its cations' strongest Bragg peak is over half a perfect crystal's. Glassy ones have 0.15 to 0.4 of it, and some lie between.", "The hybrid's gaps of these glasses can miss those of real films by about 2 eV either way. Silica's is 9.9 eV against a measured 8.9 (Afanas'ev and Stesmans, 2000)."], "this_stack": {"electron_barrier_ev": 2.103, "hole_barrier_ev": 3.131, "r2scan_gap_at_one_k_point_ev": 0.741}, "mean_of_all_stacks": {"electron_barrier_ev": 2.58, "hole_barrier_ev": 2.653, "percent_with_a_gap": 100.0}, "partly_crystallised": false, "strongest_bragg_peak_of_the_cations": 0.229, "mean_atom_of_the_channel_faces": {"bonds_to_insulator_anions": 2.062, "bonds_to_insulator_cations": 0.0, "bonds_along_the_face": 0.0, "share_with_under_four_bonds": 0.0}, "largest_force_left_ev_angstrom": 0.116, "quench_ps": 13.8, "structure_from_learned_potential": {"lattice_angstrom": [[11.361, 0.0, 0.0], [0.0, 11.361, 0.0], [0.0, 0.0, 33.022]], "sites_fractional": [["Ge", 0.0221, 0.0159, 0.4289], ["Ge", 0.2361, 0.2345, 0.4355], ["Ge", 0.0185, 0.5342, 0.4354], ["Ge", 0.2277, 0.7604, 0.436], ["Ge", 0.5194, 0.0254, 0.4259], ["Ge", 0.7292, 0.2388, 0.4273], ["Ge", 0.5295, 0.5279, 0.4341], ["Ge", 0.7357, 0.7621, 0.4479], ["Ge", 0.1283, 0.3842, 0.3935], ["Ge", 0.3717, 0.1342, 0.3868], ["Ge", 0.1271, 0.878, 0.3844], ["Ge", 0.3754, 0.6372, 0.3952], ["Ge", 0.6233, 0.3851, 0.3858], ["Ge", 0.877, 0.1275, 0.3875], ["Ge", 0.6363, 0.8756, 0.3895], ["Ge", 0.8666, 0.6397, 0.3921], ["Ge", 0.0037, 0.2576, 0.3467], ["Ge", 0.2542, 0.0034, 0.3437], ["Ge", 0.9969, 0.7488, 0.345], ["Ge", 0.2557, 0.5048, 0.3484], ["Ge", 0.4998, 0.2553, 0.3442], ["Ge", 0.7549, 0.0006, 0.3446], ["Ge", 0.5018, 0.753, 0.3473], ["Ge", 0.7579, 0.5052, 0.3452], ["Ge", 0.125, 0.125, 0.301], ["Ge", 0.375, 0.375, 0.301], ["Ge", 0.125, 0.625, 0.301], ["Ge", 0.375, 0.875, 0.301], ["Ge", 0.625, 0.125, 0.301], ["Ge", 0.875, 0.375, 0.301], ["Ge", 0.625, 0.625, 0.301], ["Ge", 0.875, 0.875, 0.301], ["Ge", 0.0, 0.0, 0.258], ["Ge", 0.25, 0.25, 0.258], ["Ge", 0.0, 0.5, 0.258], ["Ge", 0.25, 0.75, 0.258], ["Ge", 0.5, 0.0, 0.258], ["Ge", 0.75, 0.25, 0.258], ["Ge", 0.5, 0.5, 0.258], ["Ge", 0.75, 0.75, 0.258], ["Ge", 0.125, 0.375, 0.215], ["Ge", 0.375, 0.125, 0.215], ["Ge", 0.125, 0.875, 0.215], ["Ge", 0.375, 0.625, 0.215], ["Ge", 0.625, 0.375, 0.215], ["Ge", 0.875, 0.125, 0.215], ["Ge", 0.625, 0.875, 0.215], ["Ge", 0.875, 0.625, 0.215], ["Ge", 0.0, 0.25, 0.172], ["Ge", 0.25, 0.0, 0.172], ["Ge", 0.0, 0.75, 0.172], ["Ge", 0.25, 0.5, 0.172], ["Ge", 0.5, 0.25, 0.172], ["Ge", 0.75, 0.0, 0.172], ["Ge", 0.5, 0.75, 0.172], ["Ge", 0.75, 0.5, 0.172], ["Ge", 0.125, 0.125, 0.129], ["Ge", 0.375, 0.375, 0.129], ["Ge", 0.125, 0.625, 0.129], ["Ge", 0.375, 0.875, 0.129], ["Ge", 0.625, 0.125, 0.129], ["Ge", 0.875, 0.375, 0.129], ["Ge", 0.625, 0.625, 0.129], ["Ge", 0.875, 0.875, 0.129], ["Ge", 0.9978, 0.008, 0.0859], ["Ge", 0.2509, 0.2465, 0.0814], ["Ge", 0.0127, 0.4925, 0.0861], ["Ge", 0.2575, 0.7417, 0.0859], ["Ge", 0.5005, 0.001, 0.0832], ["Ge", 0.7541, 0.2442, 0.085], ["Ge", 0.5009, 0.5022, 0.0859], ["Ge", 0.7475, 0.7494, 0.0865], ["Ge", 0.1339, 0.3791, 0.0358], ["Ge", 0.3762, 0.1197, 0.0357], ["Ge", 0.1329, 0.8799, 0.0505], ["Ge", 0.3833, 0.6222, 0.0392], ["Ge", 0.6286, 0.3752, 0.0466], ["Ge", 0.8857, 0.1344, 0.0374], ["Ge", 0.6288, 0.8741, 0.0408], ["Ge", 0.8828, 0.6218, 0.0498], ["Ge", 0.9873, 0.2844, 0.9896], ["Ge", 0.2534, 0.9682, 0.9972], ["Ge", 0.9962, 0.7636, 0.0123], ["Ge", 0.2878, 0.4793, 0.9913], ["Ge", 0.5, 0.2693, 0.9995], ["Ge", 0.7807, 0.9757, 0.9997], ["Ge", 0.4861, 0.7699, 0.9955], ["Ge", 0.7743, 0.4884, 0.0084], ["O", 0.7657, 0.2491, 0.897], ["O", 0.0712, 0.7277, 0.9678], ["Zr", 0.7609, 0.9736, 0.6193], ["O", 0.3165, 0.4967, 0.6591], ["Ca", 0.0264, 0.7895, 0.5003], ["O", 0.6791, 0.8725, 0.486], ["O", 0.7261, 0.8578, 0.7337], ["Ca", 0.2906, 0.0337, 0.504], ["O", 0.2844, 0.6366, 0.8504], ["O", 0.9333, 0.2974, 0.5549], ["O", 0.1361, 0.3925, 0.7742], ["O", 0.6093, 0.2755, 0.8159], ["Ca", 0.218, 0.6087, 0.6016], ["O", 0.8449, 0.0645, 0.7987], ["O", 0.7723, 0.3685, 0.6247], ["Ca", 0.7423, 0.4848, 0.4935], ["Ca", 0.8753, 0.486, 0.6771], ["O", 0.4658, 0.9828, 0.4735], ["Zr", 0.4821, 0.5695, 0.6892], ["O", 0.9021, 0.6641, 0.7105], ["Zr", 0.2198, 0.2558, 0.7969], ["Ca", 0.1901, 0.3963, 0.7054], ["Ca", 0.3228, 0.8034, 0.7147], ["O", 0.6713, 0.1407, 0.6052], ["O", 0.4885, 0.1791, 0.6603], ["Zr", 0.38, 0.6029, 0.798], ["Zr", 0.6689, 0.1069, 0.806], ["O", 0.6402, 0.6315, 0.4539], ["Zr", 0.4541, 0.2868, 0.8569], ["Zr", 0.4855, 0.2924, 0.7598], ["O", 0.7848, 0.6238, 0.6371], ["Ca", 0.6642, 0.2719, 0.6773], ["Zr", 0.4951, 0.1123, 0.5991], ["O", 0.1131, 0.6548, 0.4522], ["O", 0.8151, 0.7847, 0.8208], ["O", 0.6285, 0.1277, 0.4506], ["O", 0.6433, 0.8735, 0.6493], ["O", 0.8348, 0.5083, 0.8037], ["O", 0.2109, 0.0751, 0.7711], ["Zr", 0.7592, 0.744, 0.6896], ["Ca", 0.3004, 0.1054, 0.6995], ["Zr", 0.0384, 0.9271, 0.6722], ["O", 0.5306, 0.4171, 0.8824], ["Ca", 0.1129, 0.2575, 0.6088], ["Zr", 0.7643, 0.2674, 0.5717], ["Ca", 0.6024, 0.9976, 0.7079], ["O", 0.7518, 0.5714, 0.8815], ["O", 0.7199, 0.0204, 0.8634], ["O", 0.1035, 0.8027, 0.6278], ["O", 0.4155, 0.9682, 0.6221], ["Ca", 0.4544, 0.315, 0.5212], ["O", 0.8641, 0.3844, 0.9793], ["Ca", 0.7166, 0.7173, 0.9265], ["Ca", 0.1891, 0.4748, 0.8819], ["O", 0.3944, 0.3681, 0.9779], ["Ca", 0.933, 0.7313, 0.6043], ["O", 0.4133, 0.9674, 0.7333], ["O", 0.3186, 0.2714, 0.7402], ["O", 0.133, 0.4388, 0.5795], ["O", 0.305, 0.7943, 0.7868], ["O", 0.1212, 0.1287, 0.4518], ["O", 0.2568, 0.5379, 0.9435], ["O", 0.8753, 0.8659, 0.6554], ["O", 0.2214, 0.9394, 0.6725], ["Ca", 0.6429, 0.7951, 0.7898], ["Zr", 0.9296, 0.2094, 0.6874], ["O", 0.5063, 0.1432, 0.8856], ["O", 0.7168, 0.992, 0.9517], ["O", 0.0126, 0.1898, 0.7391], ["O", 0.8435, 0.8852, 0.5762], ["O", 0.2121, 0.0306, 0.5692], ["Zr", 0.5048, 0.8022, 0.6102], ["O", 0.4269, 0.4219, 0.8009], ["Ca", 0.7286, 0.7646, 0.54], ["O", 0.9847, 0.476, 0.4846], ["O", 0.8249, 0.3313, 0.7151], ["O", 0.0447, 0.248, 0.9428], ["Zr", 0.661, 0.124, 0.9138], ["O", 0.963, 0.9737, 0.4757], ["Ca", 0.1821, 0.0817, 0.8884], ["O", 0.0284, 0.0886, 0.65], ["O", 0.9968, 0.4566, 0.8703], ["O", 0.0487, 0.677, 0.8197], ["Zr", 0.4025, 0.3393, 0.6458], ["Zr", 0.6842, 0.5221, 0.6004], ["Ca", 0.3224, 0.7159, 0.9226], ["O", 0.5353, 0.647, 0.8112], ["O", 0.8018, 0.306, 0.4679], ["O", 0.0326, 0.9104, 0.8173], ["O", 0.3537, 0.8541, 0.9801], ["O", 0.22, 0.8491, 0.4795], ["O", 0.4179, 0.2776, 0.5898], ["Zr", 0.8717, 0.9271, 0.8521], ["Zr", 0.1793, 0.7918, 0.8339], ["O", 0.4457, 0.7298, 0.6628], ["Zr", 0.9037, 0.5922, 0.8493], ["O", 0.0655, 0.1873, 0.8234], ["O", 0.8983, 0.8708, 0.9847], ["O", 0.0199, 0.3486, 0.665], ["O", 0.6038, 0.9351, 0.5708], ["Ca", 0.6872, 0.4167, 0.9245], ["O", 0.5982, 0.2352, 0.96], ["O", 0.7539, 0.1284, 0.5289], ["O", 0.9896, 0.0119, 0.8926], ["O", 0.6116, 0.163, 0.7471], ["O", 0.0561, 0.6559, 0.555], ["O", 0.6361, 0.6268, 0.7089], ["O", 0.7079, 0.5683, 0.9699], ["O", 0.8289, 0.5535, 0.5579], ["O", 0.2735, 0.9577, 0.8443], ["O", 0.3058, 0.2404, 0.4825], ["O", 0.2523, 0.2586, 0.6574], ["Ca", 0.9547, 0.2609, 0.8835], ["O", 0.546, 0.4737, 0.6365], ["O", 0.2688, 0.2959, 0.8579], ["O", 0.4007, 0.1723, 0.804], ["O", 0.7876, 0.1008, 0.6705], ["O", 0.5267, 0.446, 0.4784], ["O", 0.5088, 0.3863, 0.7081], ["O", 0.5958, 0.6742, 0.5814], ["O", 0.8928, 0.7963, 0.8971], ["Ca", 0.9422, 0.7652, 0.7678], ["Zr", 0.6184, 0.0218, 0.5127], ["Zr", 0.3706, 0.9905, 0.7938], ["O", 0.4851, 0.12, 0.5373], ["O", 0.3695, 0.6077, 0.7363], ["Ca", 0.9394, 0.3582, 0.7763], ["Ca", 0.6437, 0.4875, 0.8296], ["Zr", 0.2448, 0.9107, 0.6089], ["O", 0.3374, 0.7717, 0.5875], ["Zr", 0.0296, 0.867, 0.9291], ["O", 0.5545, 0.9739, 0.8023], ["O", 0.8413, 0.7098, 0.4841], ["O", 0.1578, 0.8026, 0.8947], ["O", 0.1667, 0.9893, 0.9532], ["Ca", 0.9281, 0.1715, 0.4978], ["O", 0.6552, 0.3885, 0.552], ["Zr", 0.03, 0.0536, 0.7792], ["O", 0.0222, 0.9264, 0.7323], ["O", 0.5193, 0.7314, 0.9455], ["Zr", 0.9987, 0.4909, 0.5455]]}, "structure_after_r2scan": {"lattice_angstrom": [[11.361, 0.0, 0.0], [0.0, 11.361, 0.0], [0.0, 0.0, 33.022]], "sites_fractional": [["Ge", 0.0133, 0.0095, 0.4266], ["Ge", 0.2264, 0.2276, 0.4329], ["Ge", 0.0087, 0.5271, 0.4325], ["Ge", 0.2167, 0.7518, 0.4332], ["Ge", 0.5087, 0.0205, 0.4227], ["Ge", 0.7196, 0.2306, 0.4262], ["Ge", 0.5199, 0.5202, 0.4316], ["Ge", 0.7261, 0.7521, 0.4446], ["Ge", 0.1224, 0.3806, 0.3924], ["Ge", 0.3645, 0.132, 0.3848], ["Ge", 0.1201, 0.8729, 0.3827], ["Ge", 0.3692, 0.6331, 0.394], ["Ge", 0.6191, 0.3809, 0.3847], ["Ge", 0.8705, 0.1248, 0.3864], ["Ge", 0.6293, 0.8729, 0.3888], ["Ge", 0.8602, 0.6361, 0.3912], ["Ge", 0.0002, 0.2538, 0.3457], ["Ge", 0.2492, 0.9988, 0.3425], ["Ge", 0.992, 0.7434, 0.3436], ["Ge", 0.2516, 0.501, 0.3472], ["Ge", 0.4967, 0.2521, 0.3429], ["Ge", 0.7503, 0.9966, 0.3437], ["Ge", 0.4984, 0.7495, 0.3463], ["Ge", 0.7546, 0.5018, 0.3441], ["Ge", 0.125, 0.125, 0.301], ["Ge", 0.375, 0.375, 0.301], ["Ge", 0.125, 0.625, 0.301], ["Ge", 0.375, 0.875, 0.301], ["Ge", 0.625, 0.125, 0.301], ["Ge", 0.875, 0.375, 0.301], ["Ge", 0.625, 0.625, 0.301], ["Ge", 0.875, 0.875, 0.301], ["Ge", 0.0, 0.0, 0.258], ["Ge", 0.25, 0.25, 0.258], ["Ge", 0.0, 0.5, 0.258], ["Ge", 0.25, 0.75, 0.258], ["Ge", 0.5, 0.0, 0.258], ["Ge", 0.75, 0.25, 0.258], ["Ge", 0.5, 0.5, 0.258], ["Ge", 0.75, 0.75, 0.258], ["Ge", 0.125, 0.375, 0.215], ["Ge", 0.375, 0.125, 0.215], ["Ge", 0.125, 0.875, 0.215], ["Ge", 0.375, 0.625, 0.215], ["Ge", 0.625, 0.375, 0.215], ["Ge", 0.875, 0.125, 0.215], ["Ge", 0.625, 0.875, 0.215], ["Ge", 0.875, 0.625, 0.215], ["Ge", 0.0, 0.25, 0.172], ["Ge", 0.25, 0.0, 0.172], ["Ge", 0.0, 0.75, 0.172], ["Ge", 0.25, 0.5, 0.172], ["Ge", 0.5, 0.25, 0.172], ["Ge", 0.75, 0.0, 0.172], ["Ge", 0.5, 0.75, 0.172], ["Ge", 0.75, 0.5, 0.172], ["Ge", 0.125, 0.125, 0.129], ["Ge", 0.375, 0.375, 0.129], ["Ge", 0.125, 0.625, 0.129], ["Ge", 0.375, 0.875, 0.129], ["Ge", 0.625, 0.125, 0.129], ["Ge", 0.875, 0.375, 0.129], ["Ge", 0.625, 0.625, 0.129], ["Ge", 0.875, 0.875, 0.129], ["Ge", 0.995, 0.0097, 0.0866], ["Ge", 0.249, 0.2471, 0.0826], ["Ge", 0.0083, 0.496, 0.0861], ["Ge", 0.255, 0.7448, 0.0866], ["Ge", 0.4992, 0.0005, 0.0834], ["Ge", 0.7521, 0.2462, 0.0853], ["Ge", 0.5, 0.5023, 0.0861], ["Ge", 0.7471, 0.7491, 0.0862], ["Ge", 0.1276, 0.3764, 0.0377], ["Ge", 0.372, 0.1209, 0.0366], ["Ge", 0.1286, 0.8823, 0.0509], ["Ge", 0.3782, 0.6228, 0.0399], ["Ge", 0.6269, 0.3763, 0.0458], ["Ge", 0.8812, 0.134, 0.0376], ["Ge", 0.6255, 0.8715, 0.0401], ["Ge", 0.8796, 0.6232, 0.0471], ["Ge", 0.9821, 0.2828, 0.991], ["Ge", 0.246, 0.9725, 0.9975], ["Ge", 0.9976, 0.7666, 0.0113], ["Ge", 0.2792, 0.4767, 0.9944], ["Ge", 0.4927, 0.2704, 0.0006], ["Ge", 0.7756, 0.9771, 0.0003], ["Ge", 0.4788, 0.7684, 0.9956], ["Ge", 0.7701, 0.4882, 0.0059], ["O", 0.7479, 0.2454, 0.8964], ["O", 0.0748, 0.7384, 0.9663], ["Zr", 0.7345, 0.9519, 0.6178], ["O", 0.2852, 0.4745, 0.6563], ["Ca", 0.0152, 0.7796, 0.498], ["O", 0.6612, 0.8593, 0.4829], ["O", 0.6971, 0.8271, 0.7331], ["Ca", 0.274, 0.0234, 0.5], ["O", 0.2467, 0.6135, 0.8459], ["O", 0.91, 0.2799, 0.554], ["O", 0.1082, 0.37, 0.7685], ["O", 0.5823, 0.2616, 0.8123], ["Ca", 0.1936, 0.5901, 0.5997], ["O", 0.8196, 0.0552, 0.7938], ["O", 0.7416, 0.348, 0.6233], ["Ca", 0.7209, 0.4678, 0.4914], ["Ca", 0.843, 0.4619, 0.6769], ["O", 0.4513, 0.9741, 0.4694], ["Zr", 0.4491, 0.5496, 0.685], ["O", 0.8703, 0.6406, 0.7104], ["Zr", 0.1947, 0.2407, 0.794], ["Ca", 0.1577, 0.3666, 0.7005], ["Ca", 0.2905, 0.7839, 0.7121], ["O", 0.6477, 0.1214, 0.603], ["O", 0.4585, 0.1577, 0.6565], ["Zr", 0.3488, 0.5832, 0.795], ["Zr", 0.6449, 0.0937, 0.8026], ["O", 0.6306, 0.622, 0.4521], ["Zr", 0.4298, 0.2691, 0.8541], ["Zr", 0.4551, 0.2745, 0.7563], ["O", 0.7619, 0.6004, 0.6345], ["Ca", 0.6337, 0.2464, 0.6755], ["Zr", 0.4718, 0.0923, 0.5955], ["O", 0.1031, 0.6466, 0.4495], ["O", 0.7806, 0.786, 0.8213], ["O", 0.6174, 0.1199, 0.4481], ["O", 0.615, 0.8516, 0.6473], ["O", 0.8173, 0.4681, 0.803], ["O", 0.1868, 0.0559, 0.7703], ["Zr", 0.7315, 0.7185, 0.687], ["Ca", 0.2843, 0.0838, 0.6933], ["Zr", 0.0102, 0.9067, 0.6687], ["O", 0.5067, 0.4019, 0.8787], ["Ca", 0.0784, 0.2413, 0.6047], ["Zr", 0.741, 0.2492, 0.5699], ["Ca", 0.5808, 0.973, 0.7071], ["O", 0.7374, 0.5568, 0.878], ["O", 0.6993, 0.0215, 0.8612], ["O", 0.077, 0.7816, 0.6254], ["O", 0.3864, 0.9499, 0.6179], ["Ca", 0.4406, 0.3027, 0.5183], ["O", 0.8604, 0.3814, 0.9796], ["Ca", 0.6947, 0.7057, 0.9213], ["Ca", 0.1795, 0.4522, 0.8866], ["O", 0.3884, 0.371, 0.9795], ["Ca", 0.9064, 0.7096, 0.6012], ["O", 0.3874, 0.9436, 0.7307], ["O", 0.2909, 0.2455, 0.7365], ["O", 0.1055, 0.4234, 0.5774], ["O", 0.2752, 0.7729, 0.7843], ["O", 0.1161, 0.1176, 0.4487], ["O", 0.2386, 0.5317, 0.9468], ["O", 0.8472, 0.84, 0.6537], ["O", 0.1919, 0.925, 0.6683], ["Ca", 0.6099, 0.7793, 0.7906], ["Zr", 0.8971, 0.1849, 0.683], ["O", 0.4818, 0.1326, 0.8862], ["O", 0.714, 0.002, 0.9522], ["O", 0.9919, 0.1604, 0.7313], ["O", 0.8167, 0.865, 0.5744], ["O", 0.1837, 0.0049, 0.5635], ["Zr", 0.4776, 0.7839, 0.607], ["O", 0.3841, 0.398, 0.7979], ["Ca", 0.7063, 0.7459, 0.5359], ["O", 0.9713, 0.467, 0.4812], ["O", 0.7957, 0.3022, 0.7133], ["O", 0.0383, 0.2456, 0.9441], ["Zr", 0.6431, 0.1207, 0.913], ["O", 0.9552, 0.9641, 0.4732], ["Ca", 0.1875, 0.0676, 0.8871], ["O", 0.9843, 0.0628, 0.6428], ["O", 0.9897, 0.4319, 0.8709], ["O", 0.0122, 0.6628, 0.8179], ["Zr", 0.3747, 0.319, 0.6417], ["Zr", 0.657, 0.503, 0.598], ["Ca", 0.272, 0.7233, 0.9337], ["O", 0.5074, 0.622, 0.8078], ["O", 0.7876, 0.2921, 0.4687], ["O", 0.0049, 0.8957, 0.8151], ["O", 0.3479, 0.8578, 0.9827], ["O", 0.2106, 0.8381, 0.4769], ["O", 0.3967, 0.2587, 0.586], ["Zr", 0.8485, 0.9215, 0.8506], ["Zr", 0.1518, 0.7711, 0.8323], ["O", 0.4134, 0.7101, 0.6592], ["Zr", 0.8917, 0.5539, 0.8466], ["O", 0.0337, 0.1791, 0.8155], ["O", 0.8994, 0.8782, 0.9853], ["O", 0.9866, 0.3255, 0.661], ["O", 0.5773, 0.9181, 0.5685], ["Ca", 0.6601, 0.4085, 0.9233], ["O", 0.581, 0.2343, 0.9585], ["O", 0.7347, 0.11, 0.5273], ["O", 0.981, 0.0168, 0.89], ["O", 0.58, 0.1456, 0.7437], ["O", 0.0339, 0.6404, 0.5523], ["O", 0.6087, 0.5965, 0.7024], ["O", 0.7018, 0.5611, 0.9662], ["O", 0.8047, 0.5379, 0.5547], ["O", 0.2557, 0.9343, 0.8421], ["O", 0.2925, 0.2335, 0.4803], ["O", 0.2236, 0.2356, 0.652], ["Ca", 0.9418, 0.2365, 0.8853], ["O", 0.5126, 0.4565, 0.6311], ["O", 0.2434, 0.2696, 0.8577], ["O", 0.376, 0.1533, 0.8021], ["O", 0.7518, 0.0735, 0.6706], ["O", 0.5132, 0.4375, 0.4759], ["O", 0.4767, 0.3643, 0.7037], ["O", 0.5727, 0.6573, 0.5788], ["O", 0.8634, 0.8118, 0.9001], ["Ca", 0.9033, 0.7534, 0.7664], ["Zr", 0.5992, 0.0055, 0.5099], ["Zr", 0.3453, 0.9725, 0.791], ["O", 0.4643, 0.1039, 0.534], ["O", 0.3429, 0.5909, 0.7333], ["Ca", 0.9152, 0.3166, 0.7742], ["Ca", 0.6244, 0.4688, 0.8272], ["Zr", 0.2169, 0.8908, 0.6047], ["O", 0.3111, 0.7518, 0.5838], ["Zr", 0.0083, 0.8766, 0.928], ["O", 0.5305, 0.9595, 0.7998], ["O", 0.8315, 0.706, 0.4817], ["O", 0.1274, 0.7963, 0.8924], ["O", 0.1663, 0.9844, 0.9513], ["Ca", 0.9089, 0.1533, 0.497], ["O", 0.6332, 0.3709, 0.5493], ["Zr", 0.008, 0.0335, 0.775], ["O", 0.9976, 0.9021, 0.7294], ["O", 0.5033, 0.7291, 0.9453], ["Zr", 0.9759, 0.478, 0.5421]]}, "definitions": "The barrier for holes is the channel's valence edge less the insulator's, and that for electrons is the insulator's conduction edge less the channel's. By our own rule, the glass's valence edge passes over one filled level for every 20 anions, which in oxides usually puts it 0.2 to 0.7 eV under the highest, and with nitrogen can put it further. Its conduction edge passes over up to as many empty levels that are spread over fewer than ten atoms.", "run_times": ["r²SCAN and HSE06 on the channel's crystal in our DFT code (8 atoms): 44 s on 16 vCPUs (Intel Xeon).", "melt, quench and vibrations of the glass with PET-MAD, 6 runs (105 atoms): 1,659 to 1,747 s each on 4 vCPUs (AMD EPYC).", "r²SCAN relaxation of the glass in our DFT code, 6 runs (105 atoms): 138 to 1,186 s each on 16 vCPUs (AMD EPYC, Intel Xeon).", "levels of the glass in our DFT code, once with HSE06 and twice with dielectric-dependent PBE0, 6 runs (105 atoms): 215 to 471 s each on 16 vCPUs (AMD EPYC, Intel Xeon).", "melt and quench of the insulator on the channel with PET-MAD, 10 runs (229 atoms): 800 to 1,301 s each on 16 vCPUs (AMD EPYC, Intel Xeon).", "r²SCAN relaxation of the stack in our DFT code, 10 runs (229 atoms): 224 to 701 s each on 16 vCPUs (AMD EPYC, Intel Xeon)."]}